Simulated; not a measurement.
{"property": "formation energy and charge levels of a defect in a 2D semiconductor or insulator", "host": "monolayer MoTe₂ (2H)", "formula": "MoTe2", "defect": "W on a site of Mo", "symbol": "W_Mo", "series": ["Atoms on a site of Mo, in monolayer MoTe₂, with what is put in changing", "Monolayers with W on the site of a cation, with the host changing"], "method": "Plane-wave PAW DFT in our DFT code, on a free-standing monolayer that repeats only in its plane, with no symmetry and no vibrations. r²SCAN+rVV10 made 57 rough relaxations in a cell of 36 sites at one k-point, from different sites, remade bonds, random moves and net spins, and from the lowest neutral shapes among 120 relaxations in the learned potential PET-MAD and in another. r²SCAN+rVV10 relaxed the lowest few at each charge in the main cell of 108 sites at Γ, and HSE06, which has no dispersion here, relaxed the lowest few of those, and each charge's shape at the next. r²SCAN+rVV10 also tried HSE06's lowest. rev-vdW-DF2 relaxed only r²SCAN+rVV10's lowest, or failing that HSE06's. Each of these three functionals has its own lattice, which is held. Forces were brought under 0.025 eV/Å. The charges from −2 to +2 were tried. The screened hybrid is a single point on HSE06's structure. It is r²SCAN with a share of exact exchange that follows the sheet's calculated screening, from 5% at short range to 100% at long range. Spin–orbit coupling is only in the values that name it, which are single points with any moment along the normal. Each listed charge's lowest state in the main cell was tested by our DFT code's search for lower electronic states. A charged cell is corrected to a lone defect by our own form of the dielectric-slab correction (after Komsa and others, Phys. Rev. X 4, 031044), with r²SCAN+rVV10's static polarisabilities and the far atoms' potentials.", "lab_check_and_known_error": "This kind missed its lab check for levels, sites and ionisation energies, and passed it for the type of doping. The levels were measured by tunnelling in Mo and W dichalcogenides on substrates, while these sheets are free, and are themselves uncertain by 0.1 to 0.35 eV. With spin–orbit shifts added, HSE06's one-electron levels missed 21 measured depths by 0.30 eV on average (14% of the gap, against a mark of 10%), mostly by being shallower, and ordered 87% of clearly different pairs rightly. Its charge transition levels missed 12 by 0.29 eV (15%), the screened hybrid's by 0.27 (14%), and both ordered only 55% rightly. HSE06 had the measured type of doping in 24 of 26 cases, and the site, shape or spin in 10 of 14, some of them measured on thicker crystals, and two hosts' ionisation energies missed by 3% on average. Before doubtful measurements were set aside those were 25 of 29, 10 of 15 and, for three hosts, 6%. No formation energy was checked against a measurement. In r²SCAN+rVV10, and mostly in Mo and W dichalcogenides, a cell about twice as large moved formation energies and levels by 0.02 eV on average (under 1% of the mean energy or gap), though a shallow carrier's can move by 0.2. In that functional VASP repeated 49 formation energies to 0.02 eV on average (0.7% of their mean size), and 99 levels to under 0.01 eV (0.3% of the gap). In 59 cases from across this kind, a search with three times the starts found an HSE06 state that was over 0.1 eV lower (4% of a typical gap) at 10 of 195 charges, by up to 0.85 eV, though at none in a Mo or W dichalcogenide.", "definitions": "A defect counts as named while its guests stay near their sites and no other atom leaves its own by most of a bond. Other defects of the same atoms, such as swaps, weren't searched in full. Charge transition levels are thermodynamic, between the lowest shapes and spins found at each charge, and include the weakly screened energy of charging a sheet in vacuum. Of the band gaps, only the screened hybrid's and G₀W₀'s have that energy too, so a level just beyond another method's edge (a negative depth) can be inside a free sheet's gap. The screened hybrid's depths can be a few tenths of an eV too large, as its gap is mostly wider than G₀W₀'s and lacks spin–orbit coupling. A substrate or a dielectric would narrow the gap, and make donors and acceptors shallower. A carrier spreads over the cell if its mean weight on the outer half of the atoms is over 60% of that on all. A charge that is only such a carrier isn't counted, and a method that doesn't hold a charge has no value for its levels. A defect that is positive at mid-gap acts as a donor, and one that is negative as an acceptor, while a neutral one may still be a deep trap. There two charges are given where a level lies within 0.1 eV, and a neutral defect's spread carrier counts as given up. The screening length is 2π times the in-plane polarisability. One-electron levels are Kohn–Sham eigenvalues above that method's valence band, aligned by the far atoms with no charge correction. They're among the ten bands on either side of the last filled one, less those that spread over the cell. Without spin or spin–orbit coupling each holds two electrons. HSE06's solid reservoirs have r²SCAN+rVV10's cells, which are scaled to its own minimum unless they hold layers, chains or molecules. In a limit that is rich in one of the host's elements, the monolayer sets the other's, and no further compound is considered. A method in which the monolayer is unstable against its elements has no such limits. Heights count from the bent sheet, and nearest atoms are in Å from the defect's middle, with z along the normal. Moments are Hirshfeld's. A small v is a vacancy.", "notes": ["At the charge +2, r²SCAN+rVV10 didn't hold a further hole at the defect.", "At the charge +1, r²SCAN+rVV10 didn't hold a further hole at the defect.", "At the charge -1, r²SCAN+rVV10 didn't hold a further electron at the defect.", "At the charge -2, r²SCAN+rVV10 didn't hold a further electron at the defect."], "host_values": {"lattice_constants_Å": {"HSE06": [3.512], "r²SCAN+rVV10": [3.54], "rev-vdW-DF2": [3.538]}, "bonds_in_HSE06_Å": {"Mo–Te": [2.7]}, "band_gap_eV": {"HSE06": 1.57, "screened hybrid": 1.9, "r²SCAN+rVV10": 1.17, "rev-vdW-DF2": 1.11, "r²SCAN+rVV10 with spin–orbit coupling": 1.04, "G₀W₀ from r²SCAN, on HSE06's structure": 1.67}, "valence_band_from_the_vacuum_eV": {"HSE06": -5.22, "screened hybrid": -5.4, "r²SCAN+rVV10": -5.08, "rev-vdW-DF2": -5.08, "r²SCAN+rVV10 with spin–orbit coupling": -4.95}, "static_screening_length_in_r²SCAN+rVV10_Å": 67.6, "carriers_trapped_by_the_perfect_sheet": {"about": "In the same cells and methods, the sheet with no defect was searched for a pair of holes or of electrons that traps itself, from joined atoms and broken bonds, and in HSE06 for a single carrier, from a few distortions. A positive depth means that they are lower trapped than in the band, and a negative one that the state is metastable. No barrier to trapping was calculated, and none of this was checked against a measurement.", "states": [{"carriers": "an electron", "structure_in_HSE06": "No bond is made or broken. The largest moment is 0.78 μB, on Mo.", "transition": "(0/-1)", "below_the_conduction_band_eV": {"HSE06": -0.06, "screened hybrid": 0.02}}, {"carriers": "two electrons", "structure_in_HSE06": "No bond is made or broken. The largest moment is 0.80 μB, on Mo.", "transition": "(0/-2)", "below_the_conduction_band_eV": {"HSE06": -0.33, "screened hybrid": -0.24}}]}, "formation_energy_eV_per_formula_unit": {"HSE06": -1.0, "r²SCAN+rVV10": -0.66, "rev-vdW-DF2": -0.53}}, "formation_energy_when_neutral_eV": {"from bcc W and bcc Mo": {"HSE06": 0.6, "r²SCAN+rVV10": 0.66, "rev-vdW-DF2": 0.58}, "on the two limits": "They are lower bounds, since a guest's own compounds with the host's elements may form first, which can raise them by several eV.", "Mo-rich, with W from bcc W": {"HSE06": 0.6, "r²SCAN+rVV10": 0.66, "rev-vdW-DF2": 0.58}, "Te-rich, with W from bcc W": {"HSE06": -0.4, "r²SCAN+rVV10": 0.0, "rev-vdW-DF2": 0.05}}, "charge_with_the_Fermi_level_at_mid_gap": {"HSE06": "0", "screened hybrid": "0", "r²SCAN+rVV10": "0", "rev-vdW-DF2": "0"}, "charges_stable_within_the_gap": {"HSE06": [0], "screened hybrid": [0]}, "charge_transition_levels": [], "agreement_of_the_methods": "HSE06, r²SCAN+rVV10 and rev-vdW-DF2 agree on the sign of the formation energy from the elements, and span 0.08 eV, or 12% of the largest. HSE06, screened hybrid, r²SCAN+rVV10 and rev-vdW-DF2 agree on its charge at mid-gap.", "states": [{"charge": 0, "method": "HSE06", "net_spin_μB": 0, "structure": "One W lies on a site of Mo, with 6 Te at 2.71 Å and 6 Mo at 3.52 Å.", "Bader_charges_e": ["W +0.72"], "one_electron_levels_in_the_gap_eV": {"HSE06": [], "r²SCAN+rVV10 with spin–orbit coupling": []}, "nearest_atoms": ["W 0.00 0.00 0.00", "Te 0.00 2.04 -1.79", "Te 1.76 -1.02 -1.79", "Te -1.76 -1.01 -1.79", "Te 0.00 2.04 1.79", "Te -1.76 -1.02 1.79", "Te 1.76 -1.02 1.79", "Mo 3.52 0.00 0.00", "Mo -1.76 -3.04 0.00", "Mo -3.52 0.00 0.00", "Mo 1.76 -3.04 0.00", "Mo -1.76 3.05 0.00", "Mo 1.76 3.05 0.00"]}], "run_times": ["r²SCAN+rVV10 single point in our DFT code (36 atoms): 14 s on 4 vCPUs (AMD EPYC).", "r²SCAN+rVV10 rough relaxations of the search, up to eight in turn, in our DFT code, 15 runs (36 atoms): 40 to 1,385 s each on 4 vCPUs (AMD EPYC, Intel Xeon).", "relaxations with a learned potential, and not DFT (36 atoms): 11 s on one shared H100.", "relaxations with the learned potential PET-MAD, and not DFT (36 atoms): 91 s on 16 vCPUs (AMD EPYC).", "r²SCAN+rVV10 single point in our DFT code, 3 runs (108 atoms): 43 to 50 s each on 16 vCPUs (AMD EPYC).", "r²SCAN+rVV10 relaxation in our DFT code, 9 runs (108 atoms): 54 to 1,134 s each on 16 vCPUs (AMD EPYC).", "HSE06 single point in our DFT code (108 atoms): 14 s on one H100.", "HSE06 relaxation in our DFT code (108 atoms): 14 s on one H100.", "HSE06 search for a lower electronic state in our DFT code (108 atoms): 72 s on one H100.", "r²SCAN+rVV10 search for a lower electronic state in our DFT code (108 atoms): 350 s on 16 vCPUs (AMD EPYC).", "screened hybrid single point in our DFT code (108 atoms): 31 s on one H200.", "screened hybrid single point with a search for a lower electronic state in our DFT code (108 atoms): 47 s on one H200.", "rev-vdW-DF2 single point in our DFT code (108 atoms): 26 s on 16 vCPUs (AMD EPYC).", "rev-vdW-DF2 relaxation with a search for a lower electronic state in our DFT code (108 atoms): 47 s on 16 vCPUs (AMD EPYC).", "r²SCAN+rVV10 spin–orbit single point in our DFT code (108 atoms): 15 s on one H200.", "r²SCAN+rVV10 spin–orbit single point with a search for a lower electronic state in our DFT code (108 atoms): 24 s on one H200."]}